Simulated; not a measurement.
{"material": "amorphous SiO₂/largely crystalline HfO₂ with an oxide layer of 50% Gd and 50% La, at 10.9×10¹⁴ cations/cm²", "family": "thinner and thicker dipole layers between amorphous silica and largely crystalline hafnia", "design": {"dopant": "Gd", "codopant": "La", "share": 50, "cations": 12}, "added_cations_1e14_per_cm2": {"Gd": 5.44, "La": 5.44}, "method": "Learned potentials made this structure. NEP89 quenched the two films, and PET-MAD relaxed them, and then, with every mass set to 25 u, melted the middle of the stack at 5000 K, held it at 3200 K for 4.5 ps, cooled it to 1400 K in 9 ps and then to 100 K, and relaxed it. r²SCAN in VASP at 420 eV (PAW, Γ point, dipole correction) then relaxed it for up to 12 steps, towards 0.12 eV/Å. Atoms tagged 0 stayed where the potentials put them, and those tagged 2 moved as one body. A threshold shift is the vacuum step of a blank, which is the same stack with a layer of HfO₂, less this stack's. The learned potential is poor for open 4f shells, so it melted Y in place of Gd, and only the DFT relaxation tells the two apart. There Gd is trivalent, with its 4f electrons held in the core, so their levels are left out of the gap. Our DFT code has no PAW file of Eu, Gd or Yb with 4f in the core, so VASP calculated these cells. The undoped ones are our DFT code's. The blank's layer has as many cations as this one. What HSE06 adds to the blank is taken from a blank with eight. No cell was tested for whether bonds still join the silica to the hafnia.", "check_against_measurements": "At this dose the method failed its check. With La, Al and Y, mean shifts from the blank were 0.37 V off, where predicting no shift gives 0.29, though the three came out in the measured order. From the stack with no layer, which wasn't the check's zero, they were 0.20 V off. The measured values were interpolated or scaled from other doses, and the other elements and quantities are unchecked at this one. Measured with Gd alone, in other stacks: about −0.35 V from a cap of unknown dose, though +0.11 V without the gate's silicon overlayer (Caraveo-Frescas et al., Applied Physics Letters, 2012). Measured with La alone, in other stacks: −55 mV for each 10¹⁴/cm² (Suarez-Segovia et al., IEEE Electron Device Letters), and −0.35 V from a cap of unknown dose (Sato et al., VLSI Symposium 2008).", "limits": "There is no silicon channel, gate metal or fixed charge, and the layer was put at the interface by hand. The potentials have no explicit long-range electrostatics. PET-MAD's energies favour large dipoles more than r²SCAN's do, so it probably exaggerates differences between layers. The slab's free faces can set its gap. The melt's height is fixed by an assumed volume for each oxide, which the added thickness mostly repeats.", "note": "This is one small glass. Its step scatters from glass to glass by 0.6 to 1.2 V, depending on the layer, so only the mean of many is a prediction. A state's shares are of its weight inside VASP's PAW spheres, and another division would give other shares.", "zero_of_the_shifts": "The blank only adds HfO₂ to HfO₂, which should shift nothing, yet its vacuum step lies 0.41 ± 0.05 V from that of the stack with no layer, for an unknown cause. So the zero of these shifts is unsure by about that much, and those from the blank were mostly more negative than the measured ones.", "threshold_shift_of_all_cells_V": {"mean": -0.717, "standard_error": 0.077, "cells": 127, "mean_from_the_stack_with_no_layer": -0.307}, "r2SCAN": {"vacuum_step_hafnia_less_silica_eV": 0.411, "slab_gap_eV": 3.665, "highest_filled_state_shares": {"O": 0.95, "Si": 0.0, "Hf": 0.05, "Gd": 0.0, "La": 0.0}, "lowest_empty_state_shares": {"O": 0.27, "Si": 0.09, "Hf": 0.07, "Gd": 0.28, "La": 0.3}, "threshold_shift_V": -2.289, "largest_force_left_eV_per_angstrom": 0.247, "dopants": {"Gd": {"effective_coordination_number": 5.04, "oxygen_bond_angstrom": 2.299, "share_of_its_oxygens_on_Si": 0.55, "share_of_its_oxygens_on_Hf": 0.41}, "La": {"effective_coordination_number": 5.35, "oxygen_bond_angstrom": 2.42, "share_of_its_oxygens_on_Si": 0.24, "share_of_its_oxygens_on_Hf": 0.7}}, "Si_O_Si_bridges": 38, "oxygens_on_one_Si": 20, "O_O_bonds": 0}, "structure_from_the_learned_potentials": {"cell_angstrom": [10.5, 10.5, 31.0], "elements": "O O O O O O Si O O O O Si O Si O O O O O O Si Si O O O Si O O Si Si O O Si O O O Si Si O O O Si O Si O Si O O O O O Si Si Si O O Si Si O Si O Si O Si O O O Si O O O Si O O O Hf O O O Hf Hf Hf O O O Hf Hf O O O O O O O O O O O Hf O O Hf O Hf O Hf O O Hf Hf O O Hf O O Hf Hf Hf O O O O O Hf Hf Hf O O O O O O Hf O O O Hf Hf O O Hf Hf O O O Gd O La O Gd O Gd O O Gd O O Gd La O La La O O O La O O O O Gd La O O", "tags": "100011010110110101000100011010111101001101001011100110001101101100100010121122221211212212122221111112212112212121122112222121111212211211122212111111111111111111111111111111", "positions_angstrom": [[9.328, 8.463, 15.87], [0.661, 9.747, 8.431], [6.392, 0.08, 6.166], [7.056, 6.276, 8.056], [7.89, 3.201, 11.969], [6.627, 4.516, 10.058], [3.548, 4.322, 8.678], [2.701, 8.065, 9.017], [1.014, 5.761, 5.808], [10.46, 4.511, 12.875], [8.152, 0.403, 15.143], [2.032, 4.522, 6.107], [2.845, 7.139, 11.514], [5.997, 9.264, 10.091], [0.21, 8.219, 6.313], [8.557, 1.988, 9.676], [8.786, 9.761, 7.156], [3.669, 5.578, 9.68], [6.623, 9.384, 8.58], [3.448, 2.837, 9.325], [7.683, 5.137, 8.987], [3.576, 7.15, 10.049], [4.848, 4.446, 7.708], [6.923, 8.059, 6.231], [3.56, 4.6, 5.455], [10.433, 5.939, 9.778], [8.73, 5.632, 14.935], [0.083, 6.417, 8.219], [1.919, 9.463, 9.38], [8.781, 2.547, 8.18], [6.155, 9.888, 13.361], [10.312, 2.265, 11.586], [1.456, 8.08, 11.965], [1.334, 9.356, 10.86], [0.452, 0.403, 6.053], [2.216, 3.174, 12.086], [10.4, 6.648, 6.609], [6.131, 1.59, 6.733], [0.619, 4.509, 10.255], [9.714, 4.44, 17.18], [1.228, 3.154, 5.658], [0.715, 3.657, 11.704], [7.602, 1.926, 7.293], [0.953, 1.858, 6.619], [0.318, 7.04, 10.885], [5.069, 4.354, 6.102], [8.809, 5.779, 10.033], [5.007, 7.91, 10.24], [5.224, 3.325, 11.955], [2.431, 1.623, 7.228], [10.278, 2.245, 7.673], [8.739, 2.007, 11.283], [9.92, 1.654, 18.485], [3.51, 1.493, 8.421], [5.62, 2.829, 5.782], [5.017, 1.381, 7.887], [9.247, 9.722, 14.82], [6.581, 4.188, 11.707], [8.871, 6.285, 6.123], [6.664, 6.934, 18.38], [7.199, 8.847, 11.165], [7.275, 6.494, 6.464], [8.64, 8.969, 13.396], [7.522, 9.767, 12.483], [2.263, 4.556, 7.719], [8.531, 4.134, 8.048], [5.283, 0.079, 10.668], [10.399, 9.663, 6.985], [6.222, 5.468, 5.709], [3.064, 0.186, 9.23], [8.208, 0.648, 11.976], [7.186, 9.444, 7.045], [0.766, 6.6, 21.976], [4.236, 10.43, 25.533], [4.261, 8.807, 21.192], [9.657, 0.112, 21.237], [9.472, 2.783, 23.531], [7.732, 7.99, 25.487], [7.738, 10.433, 25.535], [5.983, 4.031, 25.115], [6.178, 2.123, 21.272], [7.735, 1.372, 24.01], [0.574, 9.24, 20.983], [8.244, 6.517, 18.042], [4.234, 2.737, 25.482], [8.244, 4.064, 18.557], [4.238, 6.617, 24.009], [9.485, 0.253, 23.721], [8.25, 9.257, 21.435], [4.232, 5.18, 25.541], [2.816, 4.446, 19.481], [2.478, 2.777, 23.53], [0.738, 5.177, 25.545], [9.48, 8.031, 23.53], [5.987, 0.254, 23.718], [0.426, 1.565, 21.859], [0.877, 2.079, 18.041], [2.436, 0.329, 19.615], [2.547, 8.932, 20.26], [7.436, 3.93, 21.725], [6.615, 4.241, 17.308], [5.988, 9.282, 25.107], [5.981, 2.78, 23.527], [4.886, 3.913, 18.57], [7.733, 5.182, 25.545], [9.547, 3.489, 21.54], [4.188, 6.094, 21.89], [0.728, 2.735, 25.486], [9.482, 4.032, 25.12], [6.231, 8.848, 21.269], [5.987, 5.501, 23.725], [4.389, 1.434, 21.939], [7.735, 6.62, 24.015], [8.077, 1.484, 21.874], [3.414, 8.908, 18.324], [2.489, 9.279, 25.108], [0.739, 6.614, 24.013], [3.558, 0.387, 17.859], [4.374, 6.01, 14.573], [2.494, 8.026, 23.523], [7.728, 2.739, 25.488], [4.242, 7.988, 25.481], [9.486, 5.505, 23.733], [2.314, 5.643, 21.126], [4.235, 1.368, 24.008], [9.617, 6.561, 16.491], [0.954, 4.103, 21.395], [7.29, 6.862, 21.761], [6.214, 0.211, 20.386], [0.744, 7.985, 25.479], [9.483, 2.661, 19.708], [2.487, 5.499, 23.723], [9.486, 9.284, 25.113], [5.501, 0.334, 17.036], [1.051, 6.351, 16.814], [0.736, 10.426, 25.538], [6.028, 5.308, 21.459], [2.3, 10.301, 14.552], [6.765, 2.604, 19.265], [2.483, 0.251, 23.719], [0.734, 1.367, 24.012], [2.484, 4.031, 25.115], [1.298, 3.492, 15.448], [5.988, 8.03, 23.523], [0.553, 7.583, 13.22], [1.552, 4.191, 17.604], [2.534, 9.1, 12.902], [4.501, 7.933, 13.304], [6.665, 8.299, 19.268], [7.125, 0.488, 18.467], [4.946, 3.724, 20.715], [5.892, 0.949, 14.975], [3.72, 4.58, 16.978], [5.606, 3.112, 14.882], [3.979, 1.644, 11.572], [0.229, 10.422, 14.627], [2.661, 0.839, 16.214], [6.298, 5.164, 15.331], [3.381, 7.133, 16.869], [8.732, 2.023, 17.413], [9.52, 7.301, 20.823], [2.574, 2.287, 20.856], [9.441, 0.221, 19.138], [2.051, 7.042, 19.737], [6.842, 5.459, 12.694], [3.364, 3.695, 14.383], [3.659, 1.135, 13.69], [5.838, 6.93, 16.993], [9.087, 5.051, 20.137], [3.526, 8.86, 15.258], [9.31, 6.377, 12.782], [9.75, 3.075, 15.175], [4.07, 2.152, 18.634], [6.07, 5.73, 19.392]]}, "structure_after_r2SCAN": {"cell_angstrom": [10.5, 10.5, 31.0], "elements": "O O O O O O Si O O O O Si O Si O O O O O O Si Si O O O Si O O Si Si O O Si O O O Si Si O O O Si O Si O Si O O O O O Si Si Si O O Si Si O Si O Si O Si O O O Si O O O Si O O O Hf O O O Hf Hf Hf O O O Hf Hf O O O O O O O O O O O Hf O O Hf O Hf O Hf O O Hf Hf O O Hf O O Hf Hf Hf O O O O O Hf Hf Hf O O O O O O Hf O O O Hf Hf O O Hf Hf O O O Gd O La O Gd O Gd O O Gd O O Gd La O La La O O O La O O O O Gd La O O", "tags": "100011010110110101000100011010111101001101001011100110001101101100100010121122221211212212122221111112212112212121122112222121111212211211122212111111111111111111111111111111", "positions_angstrom": [[9.773, 8.756, 15.782], [0.661, 9.747, 8.431], [6.392, 0.08, 6.166], [7.056, 6.276, 8.056], [7.958, 3.148, 11.964], [6.653, 4.503, 10.062], [3.548, 4.322, 8.678], [2.752, 8.087, 9.014], [1.014, 5.761, 5.808], [10.664, 4.608, 12.767], [8.54, 0.598, 14.942], [2.032, 4.522, 6.107], [3.007, 7.347, 11.539], [6.082, 9.214, 10.102], [0.21, 8.219, 6.313], [8.601, 1.999, 9.665], [8.786, 9.761, 7.156], [3.654, 5.59, 9.69], [6.623, 9.384, 8.58], [3.448, 2.837, 9.325], [7.683, 5.137, 8.987], [3.643, 7.177, 10.042], [4.848, 4.446, 7.708], [6.923, 8.059, 6.231], [3.56, 4.6, 5.455], [10.463, 5.904, 9.754], [9.212, 5.922, 14.81], [0.083, 6.417, 8.219], [1.936, 9.466, 9.362], [8.781, 2.547, 8.18], [6.467, 9.996, 13.331], [10.439, 2.326, 11.528], [1.815, 8.44, 12.083], [1.345, 9.409, 10.843], [0.452, 0.403, 6.053], [2.362, 3.201, 11.974], [10.4, 6.648, 6.609], [6.131, 1.59, 6.733], [0.698, 4.469, 10.137], [10.262, 4.791, 17.049], [1.228, 3.154, 5.658], [0.866, 3.7, 11.612], [7.602, 1.926, 7.293], [0.953, 1.858, 6.619], [0.383, 6.985, 10.827], [5.069, 4.354, 6.102], [8.837, 5.74, 10.007], [5.133, 7.838, 10.164], [5.319, 3.448, 11.996], [2.431, 1.623, 7.228], [10.278, 2.245, 7.673], [8.88, 2.036, 11.249], [10.614, 2.022, 18.306], [3.51, 1.493, 8.421], [5.62, 2.829, 5.782], [5.017, 1.381, 7.887], [9.637, 9.922, 14.652], [6.733, 4.232, 11.719], [8.871, 6.285, 6.123], [7.301, 7.362, 18.125], [7.318, 8.814, 11.16], [7.275, 6.494, 6.464], [8.951, 9.042, 13.306], [7.781, 9.783, 12.418], [2.263, 4.556, 7.719], [8.531, 4.134, 8.048], [5.336, -0.01, 10.711], [10.399, 9.663, 6.985], [6.222, 5.468, 5.709], [3.064, 0.186, 9.23], [8.449, 0.617, 11.844], [7.186, 9.444, 7.045], [1.512, 7.047, 21.66], [4.987, 10.904, 25.193], [5.018, 9.266, 21.044], [10.364, 0.52, 21.064], [10.223, 3.257, 23.191], [8.483, 8.464, 25.147], [8.489, 10.907, 25.195], [6.734, 4.505, 24.775], [6.919, 2.501, 20.903], [8.486, 1.846, 23.67], [1.301, 9.686, 20.837], [8.877, 6.916, 17.85], [4.984, 3.211, 25.142], [8.827, 4.565, 18.484], [4.989, 7.091, 23.669], [10.236, 0.727, 23.381], [8.95, 9.674, 21.178], [4.984, 5.654, 25.201], [3.63, 5.01, 19.176], [3.229, 3.251, 23.19], [1.489, 5.651, 25.205], [10.231, 8.505, 23.19], [6.738, 0.728, 23.378], [1.118, 2.065, 21.513], [1.615, 2.526, 18.144], [3.185, 0.722, 19.55], [3.274, 9.364, 20.197], [8.192, 4.324, 21.15], [7.288, 4.65, 17.096], [6.739, 9.756, 24.767], [6.732, 3.254, 23.187], [5.548, 4.3, 18.285], [8.484, 5.656, 25.205], [10.344, 3.92, 21.215], [4.928, 6.542, 21.57], [1.479, 3.209, 25.146], [10.233, 4.506, 24.78], [6.97, 9.263, 20.998], [6.738, 5.975, 23.385], [5.145, 1.875, 21.626], [8.486, 7.094, 23.675], [8.782, 1.903, 21.594], [4.169, 9.326, 18.264], [3.24, 9.753, 24.768], [1.49, 7.088, 23.673], [4.115, 0.762, 17.745], [4.812, 6.279, 14.28], [3.245, 8.5, 23.183], [8.479, 3.213, 25.148], [4.993, 8.462, 25.141], [10.237, 5.979, 23.393], [3.057, 6.105, 20.832], [4.986, 1.842, 23.668], [10.185, 6.848, 16.296], [1.73, 4.553, 21.031], [8.023, 7.243, 21.43], [6.954, 0.603, 20.08], [1.494, 8.459, 25.14], [9.99, 3.09, 19.408], [3.238, 5.973, 23.383], [10.237, 9.758, 24.773], [5.994, 0.711, 16.839], [1.608, 6.721, 16.663], [1.487, 10.9, 25.198], [6.738, 5.696, 21.183], [2.644, 10.546, 14.571], [7.379, 2.938, 18.889], [3.234, 0.725, 23.379], [1.485, 1.841, 23.672], [3.235, 4.505, 24.775], [1.86, 3.777, 15.33], [6.739, 8.504, 23.183], [0.896, 7.818, 13.215], [2.167, 4.556, 17.448], [2.89, 9.557, 12.721], [4.834, 8.189, 13.19], [7.348, 8.739, 18.982], [7.822, 0.783, 18.096], [5.664, 4.125, 20.416], [6.344, 1.265, 14.785], [4.396, 4.983, 16.68], [6.08, 3.432, 14.734], [4.079, 1.658, 11.618], [0.602, 10.61, 14.372], [2.872, 0.9, 16.289], [6.769, 5.501, 15.153], [3.902, 7.505, 16.948], [9.568, 2.164, 17.059], [10.268, 7.769, 20.486], [3.324, 2.774, 20.575], [10.175, 0.604, 19.0], [2.782, 7.527, 19.469], [7.155, 5.52, 12.615], [3.862, 4.076, 14.168], [4.019, 1.371, 13.775], [6.419, 7.344, 16.776], [9.98, 5.532, 19.872], [3.806, 9.029, 15.119], [9.578, 6.596, 12.629], [10.232, 3.427, 15.039], [4.59, 2.617, 18.295], [6.775, 6.132, 19.136]]}, "run_times": ["melt and quench of 2 cells with the learned potential PET-MAD, 64 runs (174 atoms): 2,532 to 4,941 s each on 4 vCPUs (AMD EPYC, Intel Xeon).", "r²SCAN relaxation in VASP, 127 runs (174 atoms): 2,236 to 8,205 s each on 16 vCPUs (AMD EPYC, Intel Xeon).", "HSE06 single point in VASP, 4 runs (174 atoms): 1,864 to 2,504 s each on 16 vCPUs (AMD EPYC, Intel Xeon)."]}